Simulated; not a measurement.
{"formula": "C4H4CaO6", "space_group": "C2/c", "property": "electric field gradients and quadrupole couplings", "method": {"name": "r²SCAN+rVV10", "program": "dft", "known_error": "In our tests on 74 crystals, 83 quadrupole couplings of various elements lay typically 10% from the measured ones, and within 25% four times in five, though small ones can be far off."}, "notes": ["The gradients are for atoms at rest. Vzz is the tensor's principal value of largest size. A coupling is the size of eQVzz/h, for the isotope's tabulated quadrupole moment Q (Stone, IAEA, INDC(NDS)-0833, 2021). A site's number counts its element's sites in the structure's order.", "Our tests had no ²H. Where water or a CH₃, NH₃ or NH₄ group turns, a measured coupling is an average, and can be far smaller.", "The remaining notes are on the crystal's structure and ground state.", "The gap in r²SCAN+rVV10 is typically 20 to 30% too narrow, by our tests."], "caution": "Some of these results are doubtful; see the notes after them.", "values": {"sites": {"Ca": {"Vzz_1e21_V_per_m2": 1.47, "asymmetry": 0.98, "isotope": "43Ca", "quadrupole_coupling_size_MHz": 1.45, "highest_NQR_line_MHz": 0.278}, "H1": {"Vzz_1e21_V_per_m2": 2.81, "asymmetry": 0.17, "isotope": "2H", "quadrupole_coupling_size_MHz": 0.194, "highest_NQR_line_MHz": 0.154}, "H2": {"Vzz_1e21_V_per_m2": 3.17, "asymmetry": 0.18, "isotope": "2H", "quadrupole_coupling_size_MHz": 0.219, "highest_NQR_line_MHz": 0.174}, "H3": {"Vzz_1e21_V_per_m2": 2.69, "asymmetry": 0.09, "isotope": "2H", "quadrupole_coupling_size_MHz": 0.186, "highest_NQR_line_MHz": 0.143}, "H4": {"Vzz_1e21_V_per_m2": 2.65, "asymmetry": 0.06, "isotope": "2H", "quadrupole_coupling_size_MHz": 0.183, "highest_NQR_line_MHz": 0.14}, "C1": {"Vzz_1e21_V_per_m2": 4.06, "asymmetry": 0.37}, "C2": {"Vzz_1e21_V_per_m2": 3.4, "asymmetry": 0.36}, "C3": {"Vzz_1e21_V_per_m2": 3.32, "asymmetry": 0.3}, "C4": {"Vzz_1e21_V_per_m2": 4.22, "asymmetry": 0.32}, "O1": {"Vzz_1e21_V_per_m2": -11.4, "asymmetry": 0.78, "Vzz_axis": "at 89° to its shortest bond (to C)", "isotope": "17O", "quadrupole_coupling_size_MHz": 7.07, "highest_NQR_line_MHz": 1.94}, "O2": {"Vzz_1e21_V_per_m2": -11.6, "asymmetry": 0.6, "Vzz_axis": "at 90° to its shortest bond (to C)", "isotope": "17O", "quadrupole_coupling_size_MHz": 7.17, "highest_NQR_line_MHz": 2.03}, "O3": {"Vzz_1e21_V_per_m2": 15.8, "asymmetry": 1.0, "isotope": "17O", "quadrupole_coupling_size_MHz": 9.8, "highest_NQR_line_MHz": 2.6}, "O4": {"Vzz_1e21_V_per_m2": -15.8, "asymmetry": 1.0, "isotope": "17O", "quadrupole_coupling_size_MHz": 9.78, "highest_NQR_line_MHz": 2.59}, "O5": {"Vzz_1e21_V_per_m2": -12.6, "asymmetry": 0.45, "Vzz_axis": "at 89° to its shortest bond (to C)", "isotope": "17O", "quadrupole_coupling_size_MHz": 7.82, "highest_NQR_line_MHz": 2.26}, "O6": {"Vzz_1e21_V_per_m2": -13.3, "asymmetry": 0.62, "Vzz_axis": "at 89° to its shortest bond (to C)", "isotope": "17O", "quadrupole_coupling_size_MHz": 8.21, "highest_NQR_line_MHz": 2.31}}}, "structure": {"cell": {"a": 17.462, "b": 7.839, "c": 9.404, "beta": 121.6}, "sites": [["Ca", "8f", 0.1249, 0.2308, 0.2989], ["H", "8f", 0.0745, 0.4044, 0.8511], ["H", "8f", 0.1313, 0.1044, 0.9347], ["H", "8f", 0.1549, 0.4186, 0.6509], ["H", "8f", 0.2298, 0.2237, 0.8866], ["C", "8f", 0.0262, 0.305, 0.5317], ["C", "8f", 0.1146, 0.351, 0.6906], ["C", "8f", 0.1656, 0.1863, 0.7763], ["C", "8f", 0.1886, 0.088, 0.6638], ["O", "8f", 0.0329, 0.2305, 0.419], ["O", "8f", 0.0482, 0.3393, 0.9859], ["O", "8f", 0.1048, 0.4605, 0.7988], ["O", "8f", 0.1152, 0.0805, 0.8193], ["O", "8f", 0.1695, 0.0676, 0.1419], ["O", "8f", 0.2261, 0.1683, 0.5999]], "relaxed_in": "r²SCAN+rVV10", "starting_structure": "a measured one from the Crystallography Open Database"}, "ground_state": {"method": "r²SCAN+rVV10", "program": "dft", "energy_above_hull_meV_per_atom": 133, "magnetic_order": "none"}, "notes_on_the_results": {"notes": ["By Löwdin's projections, O3's p orbital along the axis of Vzz holds 1.34 electrons, and the two across it 1.79 each on average; O4's p orbital along the axis of Vzz holds 1.90 electrons, and the two across it 1.50 each on average; O6's p orbital along the axis of Vzz holds 1.83 electrons, and the two across it 1.52 each on average. These counts move charge from anions to cations, so they compare only between sites with like neighbours, and to about 0.03 electron. In our tests such counts followed large changes of a gradient, but not always those of about 10%.", "Where the asymmetry is near 1, Vzz's sign and axis say little."]}, "run_times": {"this_property": ["r²SCAN+rVV10 single point with electric field gradients (60 atoms, 72 k-points): 21 s on 16 vCPUs (AMD EPYC).", "r²SCAN+rVV10 single point (60 atoms, 72 k-points): 31 s on 16 vCPUs (AMD EPYC).", "Together these used 14 vCPU-minutes."]}}